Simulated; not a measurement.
{"formula": "Ca6Ag5", "space_group": "Immm", "property": "plasma frequency and Fermi velocity", "method": {"name": "r²SCAN", "program": "The DFT code and BoltzTraP2 26.3.1", "known_error": "In our tests on 28 metals, its plasma frequencies missed the measured ones by 13% in the median and were mostly too high, most of all in the magnets Fe and FeSn, at 1.7 and 2.6 times the measured."}, "notes": ["BoltzTraP2 interpolated the bands from 2236 irreducible k-points. The sums over the Fermi surface are at 300 K, without spin–orbit coupling. The plasma frequency is Drude's, unscreened. All electrons are taken to have one mean free path λ, which isn't calculated. Correlations that make electrons heavier are left out."], "values": {"plasma_frequency_eV": 3.99, "rms_fermi_velocity_1e5_m_per_s": 4.6, "resistivity_times_mean_free_path_1e-16_ohm_m2": 16.0, "lowest_plasma_frequency_eV": 3.54, "highest_plasma_frequency_eV": 4.6, "resistivity_times_mean_free_path_along_best_axis_1e-16_ohm_m2": 13.5, "resistivity_times_mean_free_path_along_worst_axis_1e-16_ohm_m2": 18.2}, "structure": {"cell": {"a": 5.239, "b": 7.336, "c": 15.543}, "sites": [["Ca", "4g", 0, 0.2491, 0], ["Ca", "8l", 0, 0.2499, 0.3335], ["Ag", "2b", 0, 0.5, 0.5], ["Ag", "4i", 0, 0, 0.1666], ["Ag", "4j", 0.5, 0, 0.3307]], "relaxed_in": "r²SCAN", "starting_structure": "a calculated one from the Alexandria database"}, "ground_state": {"method": "r²SCAN", "program": "dft", "energy_above_hull_meV_per_atom": 52, "magnetic_order": "none"}, "notes_on_the_results": {"notes": ["The plasma frequency is 4.60 eV along b, 3.75 along c and 3.54 along a, with a root mean square of 3.99. On their own k-mesh, these sums have 0.78 states per eV and atom at the Fermi level.", "The resistivity times λ is 13.5 × 10⁻¹⁶ Ω m² along b, 17.3 along c and 18.2 along a, with a harmonic mean of 16.0."]}, "run_times": {"this_property": ["r²SCAN single point with band energies, 11 runs (11 atoms, 144 k-points): from 13 s (bands at 50 k-points) to 40 s (bands at 308 k-points) on 16 vCPUs (AMD EPYC), summing to 5.5 min.", "BoltzTraP2, band interpolation and Boltzmann transport, 5 runs (11 atoms): from 4 s (6 bands, 50 irreducible k-points) to 41 s (7 bands, 2,236 irreducible k-points) on 4 vCPUs (AMD EPYC), summing to 63 s.", "Together these used 92 vCPU-minutes."]}}